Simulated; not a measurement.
{"formula": "NdCrS3", "space_group": "Pnma", "property": "relaxed structure and formation energy", "method": {"name": "r²SCAN", "program": "our DFT code", "known_error": "On compounds of trivalent lanthanides with 4f in the core in our tests, it missed measured volumes by 1.5% and five formation enthalpies by 0.1 eV per atom on average. Its competing phases and elements may have used any of our builds. Put on one zero, their energies agreed within 0.13 meV per atom in nine of ten, but about one magnetic run in fifty ended in another state."}, "notes": ["A learned potential took the relaxation's first steps, and DFT finished it. No distortion of lower symmetry was looked for, except any that an order of spins or orbitals brings, so the crystal may be unstable against one.", "The hull is built from a list of measured and predicted phases of these elements, in the same method. Most of those were relaxed by a learned potential and then loosely by DFT, which in a few left the potential's cell as it was.", "A label such as S1 counts that element's sites, in the structure's order.", "The measured crystal that matches it was made under high pressure, and may be only metastable at normal pressure.", "Our list of phases has no other structure of this formula, so none was compared.", "Nd is calculated as trivalent, with its 4f electrons held in the core, so their moment and levels are left out. Its PAW file is pslibrary's, regenerated with an added f projector that was set by agreement with VASP.", "Holding 4f in the core leaves false steps in formation energy from one lanthanide to the next. The energy above the hull mostly cancels these steps. A frozen 4f shell overstates the lanthanides' contraction. In our r²SCAN tests against measured cells, insulators' volumes were typically 2% too large with Pr or Nd and 1 to 2% too small with Dy to Tm, against 0.5% too large with Y, La or Lu.", "r²SCAN can choose the wrong magnetic order, or give one to a crystal that really has none."], "caution": "Some of these results are doubtful; see the notes after them.", "values": {"formation_energy_eV_per_atom": -1.73, "energy_above_hull_meV_per_atom": 0, "band_gap_eV": 0.61, "gap_is_direct": true, "least_direct_gap_eV": 0.61, "density_g_per_cm3": 5.06, "volume_Å3_per_atom": 19.2, "magnetic_order_without_4f_moments": "antiferromagnetic", "kind_of_order_is_decided_in_this_method": true, "net_moment_without_4f_moments_μB_per_formula_unit": 0.0, "dimensions_of_bonding": 3, "is_polar": false, "nearest_neighbours_Å": {"Cr–S": 2.37, "Nd–S": 2.94}, "neighbours": {"Nd": "9 S at 2.94 to 3.14 Å, 1 Cr at 3.53 Å and 2 Nd at 3.78 Å", "Cr": "6 S at 2.37 to 2.47 Å [CrS₆ octahedron, angles 79 to 102°]", "S1": "1 Cr at 2.38 Å and 4 Nd (2 at 2.95 and 2 at 2.96 Å)", "S2": "2 Cr at 2.47 Å (100° apart) and 3 Nd (2 at 2.94 and 1 at 3.03 Å)", "S3": "3 Cr (1 at 2.37 and 2 at 2.43 Å) and 2 Nd at 3.00 and 3.14 Å"}, "shortest_distances_of_other_pairs_Å": {"Cr–Cr": 3.34}, "lowest_mixture_of_other_formulas": [{"formula": "Nd3CrS6", "space_group": "Pnnm", "share_of_atoms": 0.667, "formation_energy_eV_per_atom": -2.054, "structure_is_from": "the Materials Project"}, {"formula": "Cr2S3", "space_group": "R-3", "share_of_atoms": 0.333, "formation_energy_eV_per_atom": -1.044, "structure_is_from": "the Materials Project"}], "energy_above_that_mixture_meV_per_atom": -13}, "structure": {"cell": {"a": 7.729, "b": 3.777, "c": 13.154}, "sites": [["Nd", "4c", 0.0907, 0.25, 0.171], ["Cr", "4c", 0.3452, 0.25, 0.9484], ["S", "4c", 0.1955, 0.25, 0.7899], ["S", "4c", 0.3374, 0.25, 0.5047], ["S", "4c", 0.4831, 0.25, 0.1097]], "relaxed_in": "r²SCAN", "before_relaxation": {"source": "a measured one from the Crystallography Open Database", "space_group": "Pnma", "cell": {"a": 7.69, "b": 3.77, "c": 13.06}, "sites": [["Nd", "4c", 0.089, 0.25, 0.172], ["Cr", "4c", 0.353, 0.25, 0.949], ["S", "4c", 0.194, 0.25, 0.789], ["S", "4c", 0.343, 0.25, 0.515], ["S", "4c", 0.484, 0.25, 0.115]]}}, "measured": ["Measured at an unlisted temperature: a = 7.690 Å, b = 3.770 Å and c = 13.060 Å (Kikkawa et al., Materials Research Bulletin 34, 279, 1999; COD 1521397). That crystal was made under high pressure. The relaxed volume is 1.4% larger. In the measured cell, the relaxed fractional coordinates put every atom within 0.15 Å of its measured place."], "notes_on_the_results": {"notes": ["Through its 9 S, Nd shares faces with 4 Nd and 1 Cr, edges with 2 Nd and 4 Cr, and corners with 4 Nd and 5 Cr. Through its 6 S, Cr shares a face with 1 Nd, edges with 4 Nd and 4 Cr, and corners with 5 Nd.", "The formation energy is relative to double hcp Nd, antiferromagnetic bcc Cr and orthorhombic S₈.", "The relaxed crystal is itself among the listed phases, one from the Materials Project, and the Materials Project or the COD lists a sample in its space group.", "Against the structure on which the magnetic orders were first compared, the lowest one's relaxation strains the crystal by up to 1.1% and shifts atoms by up to 0.05 Å.", "The band gap is direct, at Γ.", "Without a U, the gap in r²SCAN of a compound with moments on an open d shell can be several times too narrow."]}, "run_times": {"relaxation_and_ground_state": ["The learned potential PET-OMat, first guess at the structure, which DFT may not use (20 atoms): 11 s on 4 vCPUs (Intel Xeon).", "Our DFT code, r²SCAN single point, 3 runs (20 atoms): from 11 s (60 k-points, light settings) to 23 s (24 k-points, spin-polarised) on 4 vCPUs (AMD EPYC), summing to 56 s.", "Our DFT code, r²SCAN single point, 14 runs (spin-polarised): from 10 s (20 atoms, 60 k-points, light settings) to 29 s (40 atoms, 32 k-points, light settings) on 16 vCPUs (AMD EPYC), summing to 4.5 min.", "Our DFT code, r²SCAN relaxation, 3 runs (20 atoms, 60 k-points, spin-polarised): from 24 s (6 steps) to 36 s (5 steps) on 16 vCPUs (AMD EPYC), summing to 88 s.", "Our DFT code, r²SCAN single point with band energies, 2 runs (20 atoms, 120 k-points, spin-polarised): 26 s (bands at 4 k-points) and 68 s (bands at 96 k-points) on 16 vCPUs (AMD EPYC).", "Together these used 2.1 vCPU-hours."]}}